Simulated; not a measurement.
{"formula": "Fe5Rh4Pt", "space_group": "P4/mmm", "property": "altermagnetism and spin splitting", "method": {"name": "r²SCAN", "program": "dft", "known_error": "Its classing of a given order agreed with a second analysis for all 137 antiferromagnets in our tests, so it is as sure as the calculated order and structure."}, "notes": ["In the calculated order, spins are parallel out to 3.04 Å, and opposed in all of the Fe3–Fe3 pairs at 3.16 Å and in none of the Fe1–Fe1 pairs at 4.21 Å. An element's sites are numbered as they come in the structure. The real crystal's pattern can be another.", "The values leave out spin–orbit coupling.", "The remaining notes are on the crystal's structure and ground state.", "r²SCAN puts the magnetic metals Cr, Fe and Co too low in energy beside many of their compounds, so one that has been made can seem unstable, most of all where that element is among its competing phases.", "The magnetic orders were compared without spin–orbit coupling, which is strong on Rh, and can change which is lowest.", "r²SCAN can give a metal moments that are too large, or that the real one lacks, and can choose the wrong order."], "structure": {"cell": {"a": 2.977, "c": 15.269}, "sites": [["Fe", "1a", 0, 0, 0], ["Fe", "2g", 0, 0, 0.1974], ["Fe", "2g", 0, 0, 0.3966], ["Rh", "2h", 0.5, 0.5, 0.0986], ["Rh", "2h", 0.5, 0.5, 0.2949], ["Pt", "1d", 0.5, 0.5, 0.5]], "relaxed_in": "r²SCAN", "starting_structure": "a calculated one from the Alexandria database"}, "values": {"is_altermagnet": false, "largest_spin_moment_within_a_sphere_μB": 3.44}, "ground_state": {"method": "r²SCAN", "program": "dft", "energy_above_hull_meV_per_atom": 31, "magnetic_order": "antiferromagnetic"}, "notes_on_the_results": {"notes": ["It isn't an altermagnet, since a translation takes one spin's atoms to the other's, which makes the two spins' bands the same at every k-point. None of the orders that were searched is one."]}}